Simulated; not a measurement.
{"formula": "MoIr3", "space_group": "P6_3/mmc", "property": "lattice thermal conductivity", "of": {"temperature_K": 300}, "method": {"name": "the phonons' Boltzmann equation with three-phonon, four-phonon and isotope scattering but none by electrons, and wave-like tunnelling between branches, on forces from r²SCAN", "program": "The DFT code, phono3py 4.13 and FourPhonon 1.3, with our own scripts for the force constants", "known_error": "In our test on six metals, against the lattice's part in published calculations that have the electrons' scattering, three came within 15% and three were about 2 to 4 times too high, and four carbides and nitrides that we checked for their high values were 4 to 9 times too high."}, "notes": ["The conductivity is a mean over directions, for the perfect lattice as it is at 0 K, whether or not that survives to this temperature.", "The force constants were fitted to the forces in 78 randomly displaced supercells, without the long-range forces of Born charges, which need a gap.", "In r²SCAN the crystal has no gap, or one of under 0.1 eV. Heat that electrons carry, which is most of a good metal's, is left out, and so is their scattering of phonons. In our test, InAs, InSb and black phosphorus, whose calculated gaps are under 0.1 eV, came within 13% of their measured conductivities. Cu, TiC and θ-TaN came within 15% of the lattice's part in published calculations that have that scattering, but W was 4 times as high. Al was about 2 to 3.5 times as high as published even without it.", "The strongest bonds set the cubic forces' share, which says little of a loosely held atom.", "The carriers' medians are weighted by the heat that each mode carries, and that of the free path needn't be the product of the other two. These medians follow whichever modes still carry the heat, so more scattering can raise them.", "Branches are counted from the lowest at each wavevector.", "The phonons' mesh has 1,573 wavevectors, and a listed mode's share of the heat is that of all its equivalent wavevectors together. The modes nearest Γ also stand for the longer waves that the mesh misses, so their shares, and those of the lowest frequencies, depend on the mesh.", "Tunnelling between branches is in the conductivity, and is left out of the shares of the heat and of the medians. Tunnelling isn't calculated again for any figure in grains, with one isotope or without four-phonon scattering.", "The grains' walls are taken to scatter every phonon.", "The heat capacity and the diffusivity too are the vibrations' alone.", "The supercells' electrons are smeared by 0.2 eV, which weakens any anomaly that comes from the Fermi surface.", "Wavevectors q are in the reciprocal axes of the conventional cell.", "The values leave out spin–orbit coupling."], "caution": "Some of these results are doubtful; see the notes after them.", "values": {"conductivity_W_per_m_K": 16, "conductivity_by_axis_W_per_m_K": {"a": 14, "b": 14, "c": 20}, "isotopically_pure_conductivity_W_per_m_K": 16, "conductivity_in_100_nm_grains_W_per_m_K": 11, "lattice_thermal_diffusivity_mm2_per_s": 5.8, "isochoric_heat_capacity_MJ_per_m3_K": 2.73, "heat_carriers": {"median_free_path_nm": 33, "median_speed_km_per_s": 2.2, "median_lifetime_ps": 19, "percent_of_heat_capacity_that_carries_half_the_heat": 4.9}, "frequency_below_which_heat_is_carried_cm-1": {"50%": 107, "90%": 166}, "percent_of_heat_by_frequency_cm-1": {"0 to 40": 9, "40 to 60": 8, "60 to 80": 14, "80 to 100": 14, "100 to 120": 10, "120 to 140": 15, "140 to 160": 18, "160 to 180": 7, "over 180": 5}, "percent_of_heat_by_branch": {"1": 14, "2": 17, "3": 22, "4": 3, "5": 3, "6": 4, "7 to 24": 38}, "modes_that_carry_the_most_heat": [{"branch": 3, "at": "q = (1/11, 0, 0)", "equivalent_wavevectors": 6, "frequency_cm-1": 36, "speed_km_per_s": 5.6, "lifetime_ps": 58, "percent_of_heat": 2.9}, {"branch": 3, "at": "q = (1/11, 0, 1/13)", "equivalent_wavevectors": 12, "frequency_cm-1": 49, "speed_km_per_s": 5.4, "lifetime_ps": 33, "percent_of_heat": 2.7}, {"branch": 3, "at": "q = (2/11, 1/11, 1/13)", "equivalent_wavevectors": 24, "frequency_cm-1": 94, "speed_km_per_s": 4.4, "lifetime_ps": 19, "percent_of_heat": 1.5}, {"branch": 3, "at": "q = (1/11, 1/11, 1/13)", "equivalent_wavevectors": 12, "frequency_cm-1": 68, "speed_km_per_s": 5.1, "lifetime_ps": 24, "percent_of_heat": 1.4}, {"branch": 3, "at": "q = (1/11, 0, 2/13)", "equivalent_wavevectors": 12, "frequency_cm-1": 74, "speed_km_per_s": 5.0, "lifetime_ps": 25, "percent_of_heat": 1.4}, {"branch": 3, "at": "q = (2/11, 0, 1/13)", "equivalent_wavevectors": 12, "frequency_cm-1": 76, "speed_km_per_s": 5.0, "lifetime_ps": 22, "percent_of_heat": 1.2}, {"branch": 3, "at": "q = (0, 0, 1/13)", "equivalent_wavevectors": 2, "frequency_cm-1": 35, "speed_km_per_s": 5.8, "lifetime_ps": 56, "percent_of_heat": 1.0}, {"branch": 3, "at": "q = (1/11, 1/11, 2/13)", "equivalent_wavevectors": 12, "frequency_cm-1": 86, "speed_km_per_s": 4.6, "lifetime_ps": 22, "percent_of_heat": 1.0}], "heat_capacity_weighted_anharmonic_linewidth_percent_of_frequency": 0.32, "cubic_forces_at_classical_thermal_displacements_percent_of_harmonic": 13, "four_phonon_percent_of_heat_carrying_phonons_scattering": 13, "tunnelling_percent_of_conductivity": 1}, "structure": {"cell": {"a": 5.502, "c": 4.387}, "sites": [["Mo", "2c", "1/3", "2/3", 0.25], ["Ir", "6h", 0.8336, 0.6672, 0.25]], "relaxed_in": "r²SCAN", "starting_structure": "a measured one from the Crystallography Open Database"}, "ground_state": {"method": "r²SCAN", "program": "dft", "energy_above_hull_meV_per_atom": 0, "magnetic_order": "none"}, "notes_on_the_results": {"notes": ["Its phonons live so long that scattering by electrons, which is left out, may well dominate. So the conductivity may be several times too high, and fall too fast with temperature.", "The conductivity would be 20% higher without four-phonon scattering, and 3% lower in the relaxation-time approximation.", "Our own correction for the longest sound waves, which phono3py's mesh samples poorly, gives 5% of the conductivity.", "A separate calculation of its harmonic spectrum, by frozen waves, found no imaginary mode at its own wavevectors."]}, "run_times": {"this_property": ["Drawing of randomly displaced supercells: 1 s on 4 vCPUs (AMD EPYC).", "r²SCAN single point, 82 runs: from 15 s (24 atoms, 60 k-points) to 1.8 min (40 atoms, 45 k-points) on 16 vCPUs, summing to 64 min.", "phono3py and FourPhonon, phonon Boltzmann transport with three-phonon scattering and randomly sampled four-phonon processes, after a fit of force constants to given forces (8 atoms, 1,573 three-phonon q-points): 3.5 min on 16 vCPUs (AMD EPYC).", "Together these used 18 vCPU-hours."]}}